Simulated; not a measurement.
{"formula": "Ca8AgAl2", "space_group": "Immm", "property": "electric field gradients and quadrupole couplings", "method": {"name": "r²SCAN", "program": "dft", "known_error": "In our tests on 74 crystals, none a known magnet or with a U, 83 quadrupole couplings lay typically 10% from the measured ones, but small ones can be far off, and in four salts with nearly degenerate d orbitals Fe's Mössbauer splittings were mostly 1.6 to 3 times too large."}, "notes": ["The gradients are for atoms at rest. Vzz is the tensor's principal value of largest size. A coupling is the size of eQVzz/h, for the isotope's tabulated quadrupole moment Q (Stone, IAEA, INDC(NDS)-0833, 2021). A site's number counts its element's sites in the structure's order.", "The gradients are those of the magnetic state, whose order, uneven filling of the orbitals or slight distortion can give a site a gradient or an asymmetry that the structure's symmetry forbids. Where it makes a site's atoms differ, the largest is given. An NQR line leaves out the hyperfine field of that order, which would split it."], "caution": "Some of these results are doubtful; see the notes after them.", "structure": {"cell": {"a": 5.249, "b": 9.087, "c": 14.675}, "sites": [["Ca", "4g", 0, 0.326, 0], ["Ca", "4i", 0, 0, 0.1331], ["Ca", "8l", 0, 0.2126, 0.3398], ["Ag", "2b", 0, 0.5, 0.5], ["Al", "4j", 0.5, 0, 0.3015]], "relaxed_in": "r²SCAN", "starting_structure": "a calculated one from the Alexandria database"}, "values": {"sites": {"Ca1": {"Vzz_1e21_V_per_m2": -2.5, "asymmetry": 0.51, "isotope": "43Ca", "quadrupole_coupling_size_MHz": 2.47, "highest_NQR_line_MHz": 0.515}, "Ca2": {"Vzz_1e21_V_per_m2": 2.36, "asymmetry": 0.16, "isotope": "43Ca", "quadrupole_coupling_size_MHz": 2.33, "highest_NQR_line_MHz": 0.497}, "Ca3": {"Vzz_1e21_V_per_m2": 1.24, "asymmetry": 0.32, "isotope": "43Ca", "quadrupole_coupling_size_MHz": 1.22, "highest_NQR_line_MHz": 0.259}, "Ag": {"Vzz_1e21_V_per_m2": -10.7, "asymmetry": 0.8}, "Al": {"Vzz_1e21_V_per_m2": -1.22, "asymmetry": 0.62, "Vzz_axis": "along a", "isotope": "27Al", "quadrupole_coupling_size_MHz": 4.32, "highest_NQR_line_MHz": 1.22}}}, "ground_state": {"method": "r²SCAN", "program": "dft", "energy_above_hull_meV_per_atom": 88, "magnetic_order": "ferromagnetic", "kind_of_order_is_decided_in_this_method": false}, "notes_on_the_results": {"notes": ["By Löwdin's projections, Al's p orbital along the axis of Vzz holds 1.08 electrons, and the two across it 1.00 each on average. These counts move charge from anions to cations, so they compare only between sites with like neighbours, and to about 0.03 electron. In our tests an imbalance of under 0.2 electron followed the gradient poorly.", "At Ca1, Ca2, Ca3 and Ag, a coarser mesh of k-points may change the gradient by up to a quarter, or by 0.04 × 10²¹ V/m² where it is small.", "The remaining notes are on the crystal's structure and ground state.", "The magnetic order is undecided, since a rougher run with opposed spins, which are slight within the atomic spheres, ended near or below parallel spins and wasn't followed up. DFT often gives a metal weak moments that the real one lacks, so this one's may not be real."]}, "run_times": {"this_property": ["r²SCAN single point with electric field gradients, 2 runs (11 atoms, spin-polarised): 36 s (288 k-points) and 47 s (540 k-points) on 16 vCPUs.", "r²SCAN single point (11 atoms, 288 k-points, spin-polarised): 38 s on 16 vCPUs (AMD EPYC).", "Together these used 32 vCPU-minutes."]}}